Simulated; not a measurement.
{"formula": "Y3Ag4InS8", "space_group": "R-3m", "property": "band gap under pressure", "method": {"name": "r²SCAN+rVV10, from cells of slightly less and more volume with the shape and atoms relaxed, at 0 K", "program": "dft", "known_error": "In our tests of r²SCAN on nine mostly stiff crystals without moments, the gap's dE/d ln V was on average 1.0 eV from the measured one and its dE/dP 7 meV per GPa, though a soft crystal's error per GPa can be many times that."}, "notes": ["The remaining notes are on the crystal's structure and ground state.", "r²SCAN+rVV10 puts Cu's and Ag's filled d levels too high, so such a compound's gap is typically 0.6 to 1.1 eV too narrow, and can close."], "caution": "Some of these results are doubtful; see the notes after them.", "structure": {"cell": {"a": 7.877, "c": 18.574}, "sites": [["Ag", "3a", 0, 0, 0], ["Ag", "9e", 0.5, 0, 0], ["Y", "9d", 0.5, 0, 0.5], ["In", "3b", 0, 0, 0.5], ["S", "6c", 0, 0, 0.2466], ["S", "18h", 0.1629, 0.8371, 0.5807]], "relaxed_in": "r²SCAN+rVV10", "starting_structure": "a calculated one from the Alexandria database"}, "values": {"gap_slope_with_pressure_meV_per_GPa": -6.2, "gap_slope_with_log_volume_eV": 0.45, "least_direct_gap_slope_with_log_volume_eV": null, "hydrostatic_bulk_modulus_GPa": 73.8}, "ground_state": {"method": "r²SCAN+rVV10", "program": "dft", "energy_above_hull_meV_per_atom": 43, "band_gap_eV": 0.12, "magnetic_order": "none"}, "notes_on_the_results": {"notes": ["With 1% less and more volume (steps of 0.01 in ln V), and the shape and atoms relaxed, the pressure changes by +0.76 and −0.72 GPa, which is a bulk modulus of 73.8 GPa. Each 1% of volume changes a by 0.23% and c by 0.54%.", "The r²SCAN+rVV10 gap changes by −4 meV when squeezed and by +5 meV when stretched, so dE/d ln V is 0.45 eV and dE/dP is −6.2 meV per GPa.", "The least direct gap is given no slope, since the cell folds the bands of a smaller one.", "A slope of under 1 eV in the volume is within the method's error, so even its sign is unsure.", "The remaining notes are on the crystal's structure and ground state.", "The crystal's relaxation began in space group C2/m with 16 atoms in the primitive cell, and ended within 0.03 Å of the higher symmetry of space group R-3m."]}, "run_times": {"this_property": ["r²SCAN+rVV10 relaxation in a fixed cell, 9 runs (16 atoms, 5×5×5 k-mesh): from 9 s (1 step) to 26 s (4 steps) on 16 vCPUs (AMD EPYC), summing to 2.5 min.", "r²SCAN+rVV10 single point with band energies, 2 runs (16 atoms, 4×4×4 k-mesh, bands at 135 k-points): 16 to 19 s each on 16 vCPUs (AMD EPYC).", "Together these used 50 vCPU-minutes."]}}